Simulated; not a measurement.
{"formula": "Mg30NiAlO32", "space_group": "P4/mmm", "property": "effective masses", "method": {"name": "r²SCAN+U without spin–orbit coupling or phonons, as the bare bands' conductivity masses, averaged over each edge's carriers at 300 K", "program": "The DFT code and BoltzTraP2 26.3.1"}, "notes": ["A carrier's mass is the harmonic mean over directions.", "The distance to the next band is the least at one k-point, among the states within 0.1 eV of the edge.", "A density-of-states mass is that of one band with both spins which would hold as many carriers.", "The moments are held in their order, which a real crystal may have lost at 300 K. Another order, even of nearly the same energy, can halve or double a heavy mass.", "Values are capped at 50 mₑ. A heavier mass is only rough, and the interpolation's noise can make it far too light.", "The calculated cell is nearly 32 copies of a smaller one. That folds the bands, so the next band can be the same one, brought from another wavevector.", "These masses can depend strongly on the U, and with the same U two codes differed by a quarter in one of our tests. Real carriers in such a crystal may hop as small polarons, which are left out.", "The remaining notes are on the crystal's structure and ground state.", "In our tests on oxides, the gap in r²SCAN with a U missed measured ones by 0.5 eV on average, and was about as often too wide as too narrow.", "r²SCAN+U can choose the wrong magnetic order, or give one to a crystal that really has none."], "caution": "Some of these results are doubtful; see the notes after them.", "structure": {"cell": {"a": 8.374, "c": 8.466}, "sites": [["Mg", "1a", 0, 0, 0], ["Mg", "1b", 0, 0, 0.5], ["Mg", "2e", 0, 0.5, 0.5], ["Mg", "2f", 0, 0.5, 0], ["Mg", "4j", 0.252, 0.252, 0], ["Mg", "4k", 0.2499, 0.2499, 0.5], ["Mg", "8s", 0.2505, 0, 0.249], ["Mg", "8t", 0.2528, 0.5, 0.2472], ["Ni", "1c", 0.5, 0.5, 0], ["Al", "1d", 0.5, 0.5, 0.5], ["O", "2g", 0, 0, 0.251], ["O", "2h", 0.5, 0.5, 0.2852], ["O", "4i", 0, 0.5, 0.2528], ["O", "4l", 0.2496, 0, 0], ["O", "4m", 0.2513, 0, 0.5], ["O", "4n", 0.2443, 0.5, 0], ["O", "4o", 0.2591, 0.5, 0.5], ["O", "8r", 0.2506, 0.2506, 0.2503]], "relaxed_in": "r²SCAN+U (U = 2.4 eV on Ni)", "starting_structure": "a calculated one from the Materials Project"}, "values": {"electron_mass_mₑ": 0.38, "electron_masses_by_direction_mₑ": {"in the ab plane": 0.38, "along c": 0.39}, "electron_density_of_states_mass_mₑ": 0.28, "effective_density_of_conduction_states_at_300_K_per_cm3": 3.7e+18, "distance_to_the_next_conduction_band_of_its_spin_eV": 1.5, "distance_to_the_conduction_bottom_of_the_other_spin_eV": 0.03, "hole_mass_mₑ": 49, "hole_masses_by_direction_mₑ": {"in the ab plane": "over 50", "along c": 17}, "hole_density_of_states_mass_mₑ": 10, "effective_density_of_valence_states_at_300_K_per_cm3": 8.2e+20, "distance_to_the_next_valence_band_of_its_spin_eV": 1.06, "distance_to_the_valence_top_of_the_other_spin_eV": 1.0}, "ground_state": {"method": "r²SCAN+U", "program": "dft", "energy_above_hull_meV_per_atom": 33, "magnetic_order": "ferromagnetic", "kind_of_order_is_decided_in_this_method": false}, "notes_on_the_results": {"notes": ["Holes: 2400 mₑ in the ab plane and 16.6 along c, with a harmonic mean of 49.2. Their density-of-states mass, that of one band with both spins which would hold as many carriers as all their valleys do, is 10.2 mₑ. At the edge's own wavevector, the next band of its spin lies 1.11 eV lower. Among the states within 0.1 eV of the edge, that vertical distance falls to about 1.06 eV. The other spin's edge lies about 1.00 eV lower.", "The remaining notes are on the crystal's structure and ground state.", "The lowest calculated mixture of competing phases rests on the fitted energy of Ni, with which that metal's compounds are usually off by 0.1 eV for each of its atoms, and seldom by over 0.3. Alloys and other metal-rich compounds of Ni are left out in r²SCAN+U, and one of them might lower the mixture.", "The magnetic order is undecided, since the lowest states are too close to rank with confidence. The spins lie 8.4 Å or more apart and hardly couple, so they would be paramagnetic at all but the lowest temperatures."], "on_the_method": {"known_error": "We have no test on magnets or on bands as narrow as its holes', whose masses depend strongly on the functional and the U, and whose real carriers often hop as small polarons."}}, "run_times": {"this_property": ["r²SCAN+U single point with band energies, 5 runs (64 atoms, 128 k-points, spin-polarised): from 2.0 min (bands at 18 k-points) to 10 min (bands at 320 k-points) on 16 vCPUs, summing to 21 min.", "BoltzTraP2, band interpolation and Boltzmann transport (64 atoms, 3 bands, 93 irreducible k-points): 2 s on 4 vCPUs (AMD EPYC).", "Together these used 5.6 vCPU-hours."]}}